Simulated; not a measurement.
{"material": "amorphous SiO₂/largely crystalline HfO₂ with an oxide layer of Nd, at 3.6×10¹⁴ cations/cm²", "family": "thinner and thicker dipole layers between amorphous silica and largely crystalline hafnia", "design": {"dopant": "Nd", "codopant": null, "share": 50, "cations": 4}, "added_cations_1e14_per_cm2": {"Nd": 3.63}, "method": "Learned potentials made this structure. NEP89 quenched the two films, and PET-MAD relaxed them, and then, with every mass set to 25 u, melted the middle of the stack at 5000 K, held it at 3200 K for 4.5 ps, cooled it to 1400 K in 9 ps and then to 100 K, and relaxed it. r²SCAN in our DFT code at 500 eV (PAW, Γ point, dipole correction) then relaxed it for up to 12 steps, towards 0.12 eV/Å. Atoms tagged 0 stayed where the potentials put them, and those tagged 2 moved as one body. The undoped stacks' and crystalline oxides' values were calculated beforehand in our DFT code, with the same PAW files. A threshold shift is the vacuum step of a blank, which is the same stack with a layer of HfO₂, less this stack's. The learned potential is poor for open 4f shells, so it melted La in place of Nd, and only the DFT relaxation tells the two apart. There Nd is trivalent, with its 4f electrons held in the core, so their levels are left out of the gap. The blank's layer has as many cations as this one. What HSE06 adds to the blank is taken from a blank with eight. No cell was tested for whether bonds still join the silica to the hafnia.", "check_against_measurements": "At this dose the method failed its check. With La, Al and Y, mean shifts from the blank were 0.165 V off, where predicting no shift gives 0.166, though the three came out in the measured order. From the stack with no layer, which wasn't the check's zero, they were 0.05 V off. The measured values were interpolated or scaled from other doses, and the other elements and quantities are unchecked at this one. No measured shift was compared for Nd.", "limits": "There is no silicon channel, gate metal or fixed charge, and the layer was put at the interface by hand. The potentials have no explicit long-range electrostatics. PET-MAD's energies favour large dipoles more than r²SCAN's do, so it probably exaggerates differences between layers. The slab's free faces can set its gap. The melt's height is fixed by an assumed volume for each oxide, which the added thickness mostly repeats.", "note": "This is one small glass. Its step scatters from glass to glass by 0.6 to 1.2 V, depending on the layer, so only the mean of many is a prediction. A state's shares are as our DFT code divides it among the atoms, and another division would give other shares.", "caution": "Some of these results are doubtful; see the notes after them.", "zero_of_the_shifts": "The blank only adds HfO₂ to HfO₂, which should shift nothing, yet its vacuum step lies 0.21 ± 0.05 V from that of the stack with no layer, for an unknown cause. So the zero of these shifts is unsure by about that much, and those from the blank were mostly more negative than the measured ones.", "threshold_shift_of_all_cells_V": {"mean": -0.3, "standard_error": 0.073, "cells": 127, "mean_from_the_stack_with_no_layer": -0.086}, "r2SCAN": {"vacuum_step_hafnia_less_silica_eV": -0.957, "slab_gap_eV": 4.253, "highest_filled_state_shares": {"Si": 0.0, "O": 0.95, "Hf": 0.05, "Nd": 0.0}, "lowest_empty_state_shares": {"Si": 0.0, "O": 0.4, "Hf": 0.59, "Nd": 0.01}, "threshold_shift_V": 0.026, "largest_force_left_eV_per_angstrom": 0.097, "dopants": {"Nd": {"effective_coordination_number": 5.57, "oxygen_bond_angstrom": 2.396, "share_of_its_oxygens_on_Si": 0.65, "share_of_its_oxygens_on_Hf": 0.55}}, "Si_O_Si_bridges": 43, "oxygens_on_one_Si": 10, "O_O_bonds": 0}, "structure_from_the_learned_potentials": {"cell_angstrom": [10.5, 10.5, 28.0], "elements": "Si O Si O O Si Si O Si O O O O Si O Si O O O O Si O Si O O Si Si Si O O O O Si O O Si O O O Si O O O Si O Si O O O O O O O Si Si O O O O O O O Si Si Si O Si O O Si O O O Hf O O O Hf Hf O Hf O O O O O O O O O O Hf O O O Hf O O O Hf O O O O O Hf O O O Hf O Hf O Hf Hf O Hf O O O O O Hf Hf O Hf Hf O O O Hf O Hf Hf O O Hf O O O Hf O Hf Hf O Nd O O O O Nd O Nd Nd", "tags": "0000110001101111111110100001111010101101010011010100110011100000000011001221112122121221222111111121221122212212212212111222111122122112212221111111111111", "positions_angstrom": [[4.75, 7.036, 8.631], [2.42, 5.132, 5.885], [0.911, 1.338, 6.15], [9.968, 1.146, 5.381], [6.09, 0.28, 12.477], [7.293, 5.58, 9.301], [4.015, 5.354, 6.263], [6.361, 6.863, 8.841], [9.177, 10.267, 5.814], [0.261, 8.864, 9.79], [4.401, 1.749, 11.094], [8.077, 5.046, 7.984], [4.62, 4.541, 12.624], [3.361, 1.055, 10.001], [2.648, 4.387, 10.573], [1.864, 9.698, 12.846], [0.104, 3.935, 9.992], [8.576, 9.238, 11.313], [4.269, 0.932, 8.714], [2.472, 7.621, 9.343], [1.691, 3.616, 9.584], [4.184, 5.686, 7.872], [3.164, 8.465, 10.545], [8.884, 2.545, 8.096], [4.571, 6.675, 5.474], [6.017, 2.934, 6.238], [1.333, 4.062, 6.478], [6.012, 1.5, 11.46], [2.625, 8.398, 12.056], [8.568, 5.831, 10.317], [2.958, 10.029, 10.247], [9.097, 10.41, 7.454], [0.23, 5.394, 13.226], [2.568, 8.235, 5.494], [2.054, 2.01, 9.993], [8.727, 3.839, 7.122], [0.453, 10.035, 12.096], [6.662, 1.091, 9.995], [7.56, 3.459, 6.033], [10.176, 5.492, 10.288], [10.188, 4.301, 6.485], [6.914, 4.596, 14.798], [1.618, 2.688, 5.644], [0.97, 7.788, 8.846], [0.286, 6.343, 9.066], [9.959, 9.847, 10.806], [4.386, 8.223, 7.57], [0.847, 3.906, 13.655], [6.209, 0.022, 7.49], [9.741, 0.716, 9.9], [0.701, 8.116, 7.312], [10.209, 9.089, 5.293], [9.395, 4.431, 15.848], [5.968, 4.441, 11.76], [6.171, 10.5, 5.86], [0.667, 1.459, 7.75], [6.194, 4.69, 10.142], [6.583, 2.922, 11.967], [4.622, 7.757, 10.232], [5.818, 1.536, 5.398], [7.659, 10.104, 5.284], [1.819, 3.884, 8.0], [4.148, 8.184, 5.948], [5.887, 1.155, 8.599], [1.2, 8.951, 6.008], [4.926, 4.071, 5.845], [9.696, 1.158, 8.34], [5.078, 9.391, 5.358], [0.395, 5.905, 11.695], [7.668, 5.63, 13.817], [1.77, 10.483, 6.02], [5.759, 2.565, 7.808], [4.188, 7.587, 18.331], [4.246, 2.515, 22.292], [0.246, 9.519, 20.704], [6.735, 4.313, 19.07], [4.234, 4.237, 18.542], [7.883, 9.359, 18.362], [6.912, 7.765, 21.189], [2.259, 9.518, 17.441], [4.249, 6.014, 22.291], [3.103, 0.766, 22.714], [1.429, 7.737, 19.167], [5.545, 7.764, 22.661], [0.983, 6.206, 14.399], [0.248, 6.017, 20.703], [5.496, 9.518, 20.705], [9.494, 0.308, 18.389], [0.293, 4.265, 22.658], [8.022, 2.515, 20.9], [8.024, 6.016, 20.898], [2.738, 2.984, 18.054], [4.642, 9.271, 16.362], [9.393, 4.593, 18.469], [0.762, 2.698, 17.047], [5.358, 5.991, 18.644], [5.91, 3.247, 16.66], [6.708, 0.549, 19.014], [8.352, 4.266, 22.711], [10.027, 2.444, 18.605], [5.494, 2.517, 20.705], [3.104, 7.766, 22.713], [6.838, 7.806, 19.133], [9.594, 8.096, 18.246], [0.243, 2.514, 20.701], [9.498, 2.514, 22.288], [3.102, 4.266, 22.716], [2.741, 0.569, 12.831], [5.544, 4.264, 22.661], [9.5, 9.515, 22.292], [1.09, 5.959, 16.987], [9.497, 6.014, 22.289], [0.296, 0.767, 22.661], [7.816, 4.35, 17.008], [1.661, 4.266, 21.188], [2.774, 9.516, 20.901], [0.833, 4.353, 15.765], [5.496, 6.015, 20.704], [7.258, 9.076, 16.578], [4.345, 2.514, 14.272], [1.46, 4.107, 19.122], [8.354, 0.768, 22.716], [4.248, 9.516, 22.29], [6.911, 0.766, 21.19], [4.5, 6.248, 15.436], [4.065, 9.593, 18.189], [0.036, 6.266, 18.629], [6.635, 6.101, 17.059], [2.771, 2.516, 20.903], [2.775, 6.015, 20.901], [5.968, 2.414, 18.527], [5.544, 0.767, 22.663], [1.661, 0.765, 21.186], [4.863, 4.176, 15.206], [4.16, 1.37, 18.147], [8.023, 9.516, 20.908], [1.663, 7.766, 21.187], [6.843, 5.687, 12.391], [8.354, 7.763, 22.715], [0.295, 7.767, 22.66], [6.91, 4.266, 21.187], [9.137, 5.259, 13.349], [6.08, 7.726, 15.664], [0.622, 9.601, 18.636], [8.105, 2.492, 17.818], [2.773, 3.07, 12.497], [5.427, 8.62, 13.957], [7.556, 7.16, 14.332], [1.43, 0.984, 19.091], [1.948, 9.232, 14.384], [6.704, 8.378, 12.105], [2.926, 3.855, 16.167], [4.476, 0.219, 14.4], [2.502, 7.519, 15.791]]}, "structure_after_r2SCAN": {"cell_angstrom": [10.5, 10.5, 28.0], "elements": "Si O Si O O Si Si O Si O O O O Si O Si O O O O Si O Si O O Si Si Si O O O O Si O O Si O O O Si O O O Si O Si O O O O O O O Si Si O O O O O O O Si Si Si O Si O O Si O O O Hf O O O Hf Hf O Hf O O O O O O O O O O Hf O O O Hf O O O Hf O O O O O Hf O O O Hf O Hf O Hf Hf O Hf O O O O O Hf Hf O Hf Hf O O O Hf O Hf Hf O O Hf O O O Hf O Hf Hf O Nd O O O O Nd O Nd Nd", "tags": "0000110001101111111110100001111010101101010011010100110011100000000011001221112122121221222111111121221122212212212212111222111122122112212221111111111111", "positions_angstrom": [[4.75, 7.036, 8.631], [2.42, 5.132, 5.885], [0.911, 1.338, 6.15], [9.968, 1.146, 5.381], [6.002, 0.274, 12.45], [7.278, 5.57, 9.299], [4.015, 5.354, 6.263], [6.361, 6.863, 8.841], [9.177, 10.267, 5.814], [0.275, 8.867, 9.793], [4.373, 1.803, 11.093], [8.077, 5.046, 7.984], [4.578, 4.526, 12.636], [3.348, 1.08, 10.001], [2.625, 4.416, 10.58], [1.79, 9.727, 12.782], [0.093, 3.957, 9.988], [8.497, 9.198, 11.221], [4.268, 0.953, 8.719], [2.478, 7.608, 9.325], [1.679, 3.638, 9.585], [4.184, 5.686, 7.872], [3.146, 8.478, 10.52], [8.884, 2.545, 8.096], [4.571, 6.675, 5.474], [6.017, 2.934, 6.238], [1.333, 4.062, 6.478], [5.976, 1.518, 11.455], [2.552, 8.425, 12.006], [8.545, 5.819, 10.31], [2.967, 10.038, 10.2], [9.097, 10.41, 7.454], [0.193, 5.52, 13.168], [2.568, 8.235, 5.494], [2.037, 2.034, 9.997], [8.727, 3.839, 7.122], [0.331, 9.983, 12.12], [6.644, 1.101, 10.003], [7.56, 3.459, 6.033], [10.155, 5.514, 10.257], [10.188, 4.301, 6.485], [6.811, 4.693, 14.735], [1.618, 2.688, 5.644], [0.97, 7.788, 8.846], [0.263, 6.35, 9.027], [9.894, 9.816, 10.781], [4.386, 8.223, 7.57], [0.838, 4.039, 13.578], [6.209, 0.022, 7.49], [9.724, 0.706, 9.896], [0.701, 8.116, 7.312], [10.209, 9.089, 5.293], [9.275, 4.552, 15.791], [5.925, 4.453, 11.752], [6.171, 10.5, 5.86], [0.667, 1.459, 7.75], [6.159, 4.684, 10.128], [6.558, 2.939, 11.969], [4.619, 7.776, 10.234], [5.818, 1.536, 5.398], [7.659, 10.104, 5.284], [1.819, 3.884, 8.0], [4.148, 8.184, 5.948], [5.887, 1.155, 8.599], [1.2, 8.951, 6.008], [4.926, 4.071, 5.845], [9.696, 1.158, 8.34], [5.078, 9.391, 5.358], [0.368, 6.007, 11.637], [7.608, 5.714, 13.769], [1.77, 10.483, 6.02], [5.759, 2.565, 7.808], [4.011, 7.694, 18.145], [4.004, 2.64, 22.208], [0.004, 9.643, 20.62], [6.545, 4.438, 18.986], [4.058, 4.333, 18.475], [7.683, 9.482, 18.295], [6.67, 7.89, 21.106], [2.069, 9.612, 17.356], [4.007, 6.138, 22.207], [2.861, 0.89, 22.63], [1.225, 7.859, 19.082], [5.303, 7.888, 22.578], [0.915, 6.353, 14.343], [0.006, 6.142, 20.62], [5.255, 9.642, 20.622], [9.29, 0.424, 18.298], [0.052, 4.39, 22.575], [7.78, 2.64, 20.817], [7.783, 6.14, 20.815], [2.559, 3.094, 17.982], [4.457, 9.401, 16.244], [9.213, 4.716, 18.393], [0.606, 2.818, 16.967], [5.178, 6.11, 18.547], [5.741, 3.374, 16.57], [6.498, 0.666, 18.928], [8.111, 4.39, 22.628], [9.849, 2.57, 18.512], [5.252, 2.641, 20.621], [2.863, 7.891, 22.629], [6.61, 7.928, 19.048], [9.389, 8.213, 18.18], [0.001, 2.639, 20.617], [9.256, 2.639, 22.204], [2.86, 4.39, 22.633], [2.614, 0.632, 12.672], [5.302, 4.389, 22.577], [9.259, 9.639, 22.208], [0.938, 6.106, 16.91], [9.256, 6.139, 22.205], [0.054, 0.891, 22.577], [7.659, 4.46, 16.915], [1.419, 4.39, 21.104], [2.533, 9.641, 20.818], [0.717, 4.484, 15.698], [5.255, 6.139, 20.62], [7.075, 9.189, 16.511], [4.166, 2.527, 14.256], [1.257, 4.224, 19.035], [8.113, 0.892, 22.632], [4.006, 9.64, 22.207], [6.669, 0.89, 21.106], [4.344, 6.34, 15.394], [3.88, 9.733, 18.066], [-0.148, 6.39, 18.538], [6.494, 6.211, 16.982], [2.53, 2.641, 20.819], [2.534, 6.139, 20.818], [5.781, 2.546, 18.434], [5.303, 0.892, 22.579], [1.419, 0.889, 21.103], [4.706, 4.245, 15.096], [3.97, 1.47, 18.045], [7.781, 9.64, 20.824], [1.421, 7.89, 21.104], [6.771, 5.743, 12.341], [8.112, 7.887, 22.632], [0.054, 7.891, 22.576], [6.669, 4.39, 21.104], [9.091, 5.38, 13.298], [5.931, 7.817, 15.592], [0.413, 9.721, 18.548], [7.923, 2.612, 17.735], [2.711, 3.064, 12.461], [5.305, 8.656, 13.885], [7.448, 7.248, 14.266], [1.22, 1.1, 19.005], [2.036, 9.339, 14.328], [6.633, 8.386, 12.1], [2.783, 3.973, 16.102], [4.286, 0.21, 14.266], [2.408, 7.616, 15.811]]}, "notes_on_the_results": {"known_limit": "Where our DFT code holds a lanthanide's 4f shell in the core, it uses pslibrary's PAW files with an added f projector. That projector was set by agreement with VASP, so a repeat in VASP isn't wholly independent. "}, "run_times": ["melt and quench of 2 cells with the learned potential PET-MAD, 64 runs (154 atoms): 2,499 to 5,071 s each on 4 vCPUs (AMD EPYC, Intel Xeon).", "r²SCAN relaxation in our DFT code, 127 runs (154 atoms): 107 to 627 s each on 16 vCPUs (AMD EPYC, Intel Xeon).", "HSE06 single point in our DFT code, 4 runs (154 atoms): 523 to 857 s each on 16 vCPUs (AMD EPYC, Intel Xeon)."]}